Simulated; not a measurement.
{"formula": "BaCo2Ge2", "space_group": "I4/mmm", "property": "surface energy and work function", "of": {"face": "(1 0 3)", "termination": "Co, with Ge at 0.62 Å beneath it as cut"}, "method": {"name": "r²SCAN on a slab", "program": "dft", "known_error": "In our r²SCAN tests on four faces of Fe and Ni, work functions were 0.25 to 1.0 eV too low, and Fe's mean surface energy matched measurement; other magnets' are untested."}, "notes": ["The slab was started in the crystal's magnetic order, and no other was tried at the face.", "The surface stress is rough: in our test on one face of a metal, it went from 0.8 to 1.9 N/m with the mesh and the thickness.", "The moments are sizes, for each element's outermost atoms, however deep those lie. Each is within a sphere whose radius is about 0.4 of its atom's shortest bond, so a change in that bond at the face changes the value by that alone.", "The cut breaks 17.0 Ba–Co (3.63 Å), 11.3 Ba–Ge (3.44 to 3.47 Å), 5.7 Co–Co (2.89 to 2.92 Å), 5.7 Co–Ge (2.34 Å) and 2.8 Ba–Ba (4.11 Å) bonds per nm², for the two new faces together.", "The slab is bare and stoichiometric. A learned potential (PET-OMat) chose its cut and starting positions, from which r²SCAN relaxed it. A reconstruction may have been missed, and no other thickness was tried.", "The remaining notes are on the crystal's structure and ground state.", "r²SCAN puts the magnetic metals Cr, Fe and Co too low in energy beside many of their compounds, so one that has been made can seem unstable, most of all where that element is among its competing phases.", "r²SCAN can give a metal moments that are too large, or that the real one lacks, and can choose the wrong order."], "caution": "The crystal's structure or ground state is in some doubt; see the notes after the results.", "values": {"surface_energy_J_per_m2": 0.87, "work_function_eV": 3.85, "tensile_surface_stress_averaged_over_directions_N_per_m": 0.1, "outer_atoms_move_out_from_slab_middle_A": {"Co": -0.71}, "moment_within_spheres_of_topmost_atoms_μB": {"Co": 1.67}, "their_moment_within_spheres_in_the_crystal_μB": {"Co": 1.3}}, "structure": {"cell": {"a": 4.107, "c": 11.963}, "sites": [["Ba", "2a", 0, 0, 0], ["Co", "4d", 0, 0.5, 0.25], ["Ge", "4e", 0, 0, 0.3439]], "relaxed_in": "r²SCAN", "starting_structure": "a calculated one from the Materials Project", "slab": {"atoms": 40, "thickness_A": 11.4, "surface_cell": {"a": 8.21, "b": 8.85, "gamma": 76.1}}}, "ground_state": {"method": "r²SCAN", "program": "dft", "energy_above_hull_meV_per_atom": 53, "magnetic_order": "antiferromagnetic"}, "notes_on_the_results": {"notes": ["The remaining notes are on the crystal's structure and ground state.", "In its magnetic order, a distortion strains the crystal by up to 0.6%, which is averaged out in the structure that is given."]}, "run_times": {"this_property": ["The learned potential PET-OMat, first guess at the structure, which DFT may not use (10 atoms): 9 s on 4 vCPUs (AMD EPYC).", "The learned potential PET-OMat, screening and relaxations of candidate slabs, 3 runs (at most 96 atoms): from 53 s (1 face) to 4.0 min (12 faces) on 16 vCPUs, summing to 6.4 min.", "r²SCAN relaxation in a fixed cell, 4 runs (spin-polarised, cell with vacuum): from 55 s (20 atoms, 49 k-points, 5 steps) to 2.8 min (40 atoms, 25 k-points, 7 steps) on 16 vCPUs (AMD EPYC), summing to 8.2 min.", "r²SCAN single point, 7 runs (spin-polarised): from 55 s (10 atoms, 1,100 k-points) to 3.0 min (30 atoms, 63 k-points, cell with vacuum) on 16 vCPUs (AMD EPYC), summing to 12 min.", "Together these used 7.2 vCPU-hours.", "These runs were for 4 cuts of its faces together."]}}